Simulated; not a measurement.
{"formula": "Cs2RbRuF6", "space_group": "Fm-3m", "property": "magnetic ground state among collinear orders", "method": {"name": "r²SCAN", "program": "dft", "known_error": "On insulators without a U in our tests, it told rightly whether a magnet has a net moment or is an antiferromagnet in 124 of 135, missed measured ordered moments by 0.4 μB on average, and gave an order to 9 of 22 that really have none. Its competing phases and elements may have used any of our builds. Put on one zero, their energies agreed within 0.13 meV per atom in nine of ten, but about one magnetic run in fifty ended in another state."}, "notes": ["The moments are spins alone, and a site's is that within a sphere whose radius is about 0.4 of its atom's shortest bond. That holds only a third to three quarters of a 4d or 5d ion's spin."], "caution": "Some of these results are doubtful; see the notes after them.", "structure": {"cell": {"a": 9.291}, "sites": [["Cs", "8c", 0.25, 0.25, 0.25], ["Rb", "4a", 0, 0, 0], ["Ru", "4b", 0.5, 0.5, 0.5], ["F", "24e", 0.2843, 0, 0]], "relaxed_in": "r²SCAN", "starting_structure": "a calculated one from the Materials Project"}, "values": {"magnetic_order": "ferromagnetic", "kind_of_order_is_decided_in_this_method": false, "net_moment_μB_per_formula_unit": 1.0, "magnetisation_T": 0.058, "site_moments_μB": {"Ru": 0.64, "F": [0.03, -0.01]}, "list_of_orders_from_another_structure_or_filling": [{"order": "spins opposed in all of the Ru–Ru pairs at 6.54 Å and half at 6.58 Å", "energy_meV_per_magnetic_atom": -0.2}, {"order": "spins opposed in half of the Ru–Ru pairs at 6.54 Å and half at 6.58 Å", "energy_meV_per_magnetic_atom": -0.1}, {"order": "spins opposed in none of the Ru–Ru pairs at 6.54 Å and all at 6.58 Å", "energy_meV_per_magnetic_atom": 0.0}, {"order": "parallel spins", "energy_meV_per_magnetic_atom": 0}]}, "ground_state": {"method": "r²SCAN", "program": "dft", "energy_above_hull_meV_per_atom": 0}, "notes_on_the_results": {"notes": ["By their coarse meshes of k-points, the list's energies can be several meV off.", "The runs in the list of orders had another structure, spin state or filling of the orbitals than the ground state, so their energies don't measure the coupling of its spins.", "The lowest orders that were compared lie within 1 meV per magnetic atom of each other, so in this method the crystal would order only below about 10 K, if at all, unless other pairs of spins couple more strongly.", "The magnetic order is undecided, since the lowest states are too close to rank with confidence. One of them has opposed spins and no net moment, and the values are for another.", "No state is clearly lower than this one, of those found from 12 collinear starts. The list's distances and energies, per Ru, are from rougher runs with fewer k-points, on one structure close to the final one. With the two compared states relaxed and with the full k-points, the best other state lies 0.2 meV per Ru lower. That is so slight that parallel spins are shown by convention. In the rougher runs, an opposed order at −0.2 meV per Ru has a gap in r²SCAN that is 0.07 eV wider than parallel spins'.", "Parallel spins gain 264 meV per Ru on leaving the crystal's symmetry, under which the electrons share a degenerate level's orbitals equally. That comes from filling some of those orbitals rather than others, together with the distortion, and mostly from the filling if the atoms hardly move.", "A distortion to a lower symmetry strains the crystal by up to 0.9% and shifts atoms by up to 0.02 Å, which is averaged out in the structure that is given. Before that averaging, Ru has 6 F (4 at 1.98 and 2 at 2.05 Å).", "Without a U, the gap in r²SCAN of a compound with moments on an open d shell can be several times too narrow.", "The ground state leaves out spin–orbit coupling, which is strong on Ru, and can change or remove the moments, and with them the order and any gap."]}}